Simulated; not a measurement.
{"formula": "La5AuGa2", "space_group": "I4/mcm", "property": "relaxed structure and formation energy", "method": {"name": "r²SCAN", "program": "dft", "known_error": "On alloys and other crystals with few anions or none in our tests, it missed measured formation enthalpies by 0.05 eV per atom and volumes by 1.5% on average. Its competing phases and elements may have used any of our builds. Put on one zero, their energies agreed within 0.13 meV per atom in nine of ten, but about one magnetic run in fifty ended in another state."}, "notes": ["The values with spin–orbit coupling rest on a further run, with no atom moved and the spins started along c. All the others leave it out.", "The hull is built from a list of measured and predicted phases of these elements, in the same method. Most of those were relaxed by a learned potential and then loosely by DFT, which in a few left the potential's cell as it was.", "In our tests the cohesive energies of 22 transition metals missed by 0.4 eV per atom on average, and a compound carries its elements' errors in proportion.", "The states at the Fermi level are averaged over about 0.1 eV.", "A label such as La1 counts that element's sites, in the structure's order.", "The formation energy is relative to double hcp La, fcc Au and α-Ga.", "Our list of phases has no other structure of this formula, so none was compared."], "caution": "Some of these results are doubtful; see the notes after them.", "values": {"formation_energy_eV_per_atom": -0.564, "energy_above_hull_meV_per_atom": 40, "cohesive_energy_eV_per_atom": 4.16, "band_gap_eV": 0.0, "states_at_fermi_level_per_eV_per_atom": 0.92, "unenhanced_sommerfeld_coefficient_mJ_per_K2_per_mol_of_atoms": 2.16, "density_g_per_cm3": 7.16, "volume_Å3_per_atom": 29.89, "magnetic_order": "ferromagnetic", "kind_of_order_is_decided_in_this_method": false, "net_moment_μB_per_formula_unit": 0.84, "formation_energy_with_spin_orbit_eV_per_atom": -0.574, "band_gap_with_spin_orbit_eV": 0.0, "states_at_fermi_level_with_spin_orbit_per_eV_per_atom": 0.93, "dimensions_of_bonding": 3, "is_polar": false, "nearest_neighbours_Å": {"Ga–Ga": 2.55, "La–Ga": 3.17, "La–Au": 3.3}, "neighbours": {"La1": "4 Ga at 3.17 Å, 8 La at 3.71 Å and 2 Au at 3.86 Å", "La2": "3 Ga (2 at 3.27 and 1 at 3.28 Å), 2 Au at 3.30 Å and 10 La at 3.54 to 4.16 Å", "Au": "10 La (8 at 3.30 and 2 at 3.86 Å)", "Ga": "1 Ga at 2.55 Å and 8 La (2 at 3.17, 4 at 3.27 and 2 at 3.28 Å)"}, "lowest_mixture_of_other_formulas": [{"formula": "La5Ga3", "space_group": "P4/ncc", "share_of_atoms": 0.667, "formation_energy_eV_per_atom": -0.557, "structure_is_from": "the Materials Project"}, {"formula": "La2Au", "space_group": "Pnma", "share_of_atoms": 0.25, "formation_energy_eV_per_atom": -0.632, "structure_is_from": "the Materials Project"}, {"formula": "LaAu", "space_group": "Cmcm", "share_of_atoms": 0.083, "formation_energy_eV_per_atom": -0.9, "structure_is_from": "the Materials Project"}], "energy_above_that_mixture_meV_per_atom": 40}, "structure": {"cell": {"a": 7.869, "c": 15.448}, "sites": [["La", "4c", 0, 0, 0], ["La", "16l", 0.1752, 0.6752, 0.149], ["Au", "4a", 0, 0, 0.25], ["Ga", "8h", 0.3856, 0.8856, 0]], "relaxed_in": "r²SCAN", "before_relaxation": {"source": "a calculated one from the Alexandria database", "space_group": "I4/mcm", "cell": {"a": 7.837, "c": 15.589}, "sites": [["La", "4c", 0, 0, 0], ["La", "16l", 0.1747, 0.6747, 0.148], ["Au", "4a", 0, 0, 0.25], ["Ga", "8h", 0.3838, 0.8838, 0]]}}, "notes_on_the_results": {"notes": ["DFT reaches this structure both by itself and after a learned potential has taken the relaxation's first steps. No distortion of lower symmetry was looked for, except any that an order of spins or orbitals brings, so the crystal may be unstable against one.", "The magnetic order is undecided, since a rougher run with opposed spins, which are slight within the atomic spheres, ended near or below parallel spins and wasn't followed up. DFT often gives a metal weak moments that the real one lacks, so this one's may not be real."]}, "run_times": {"relaxation_and_ground_state": ["The learned potential PET-MAD, first guess at the structure, which DFT may not use (16 atoms): 13 s on 4 vCPUs (AMD EPYC).", "r²SCAN single point, 7 runs (16 atoms): from 28 s (75 k-points, light settings) to 3.4 min (75 k-points, spin-polarised, light settings) on 4 vCPUs (Intel Xeon), summing to 10 min.", "r²SCAN single point, 4 runs (16 atoms, spin-polarised): from 24 s (75 k-points, light settings) to 58 s (200 k-points) on 16 vCPUs, summing to 2.6 min.", "r²SCAN relaxation, 4 runs (16 atoms): from 15 s (75 k-points, 5 steps) to 66 s (5×5×5 k-mesh, spin-polarised, 8 steps) on 16 vCPUs (AMD EPYC), summing to 2.1 min.", "r²SCAN single point with band energies (16 atoms, 200 k-points, bands at 61 k-points, spin-polarised): 47 s on 16 vCPUs (AMD EPYC).", "r²SCAN single point with density of states (16 atoms, 75 k-points, 600-point k-mesh for the density of states, spin-polarised): 36 s on 16 vCPUs (AMD EPYC).", "r²SCAN+SOC single point with density of states (16 atoms, 75 k-points, 600-point k-mesh for the density of states): 2.6 min on 16 vCPUs (AMD EPYC).", "Together these used 3.0 vCPU-hours."]}}